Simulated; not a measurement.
{"formula": "CsK2V3F12", "space_group": "P-1", "property": "Bader charges", "method": {"name": "r²SCAN+U (U = 1 eV on V), with Bader's analysis of the density", "program": "our DFT code", "known_error": "In our tests on over 100 crystals, our DFT code's and VASP's mean charges of an element differed by 0.01 e in the median, and by about 0.3 e at most, in perchlorates, where our DFT code's match a calculation with all the electrons."}, "notes": ["A Bader charge is not an oxidation state: in a salt it's usually smaller, and in an alloy it also counts how the atoms share the space.", "Our own script averages the atoms' charges, and gives any maximum of the density on a bond between two like atoms of a non-metal or metalloid to those atoms.", "The remaining notes are on the crystal's structure and ground state.", "The crystal's structure is within 0.1 Å of space group C2/m.", "In our tests on five chlorides and bromides, the gap in r²SCAN with a U was up to 1.5 eV too narrow. We have tested no fluoride, whose gap may be several eV too narrow.", "r²SCAN+U can choose the wrong magnetic order, or give one to a crystal that really has none.", "With a U, an order of the d orbitals can distort a crystal far more than it really does."], "caution": "The crystal's structure or ground state is in some doubt; see the notes after the results.", "structure": {"cell": {"a": 7.308, "b": 7.479, "c": 7.485, "alpha": 60.04, "beta": 65.3, "gamma": 65.28}, "sites": [["Cs", "1a", 0, 0, 0], ["K", "2i", 0.0892, 0.676, 0.6734], ["V", "1d", 0.5, 0, 0], ["V", "1e", 0.5, 0.5, 0], ["V", "1f", 0.5, 0, 0.5], ["F", "2i", 0.2128, 0.028, 0.5557], ["F", "2i", 0.2138, 0.5556, 0.0266], ["F", "2i", 0.2261, 0.122, 0.1252], ["F", "2i", 0.427, 0.1014, 0.7349], ["F", "2i", 0.4277, 0.7246, 0.0994], ["F", "2i", 0.4648, 0.297, 0.3071]], "relaxed_in": "r²SCAN+U (U = 1 eV on V)", "starting_structure": "a calculated one from the Alexandria database"}, "values": {"mean_charges_e": {"Cs": 0.93, "K": 0.93, "V": 2.13, "F": -0.76}, "mean_basin_volumes_Å3": {"Cs": 31.2, "K": 21.5, "V": 7.9, "F": 15.4}}, "ground_state": {"method": "r²SCAN+U", "program": "our DFT code", "energy_above_hull_meV_per_atom": 45, "magnetic_order": "ferromagnetic", "kind_of_order_is_decided_in_this_method": false}, "notes_on_the_results": {"notes": ["The basins leave out 9% of the cell, where the density is under 0.001 electrons per bohr³.", "The remaining notes are on the crystal's structure and ground state.", "The crystal's relaxation moved far from the starting structure.", "The crystal's relaxation began in space group R-3m with 18 atoms in the primitive cell, and didn't keep that symmetry.", "The magnetic order is undecided, since an order that lay near or below parallel spins in rougher runs has no final run on this structure."]}, "run_times": {"this_property": ["Our DFT code, r²SCAN+U single point with Bader charges (18 atoms, 128 k-points, spin-polarised): 2.0 min on 16 vCPUs (Intel Xeon)."]}}